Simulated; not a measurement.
{"material": "amorphous SiO₂/largely crystalline HfO₂ with an oxide layer of 50% Ba and 50% Yb", "family": "dipole layers between amorphous silica and largely crystalline hafnia", "design": {"dopant": "Ba", "codopant": "Yb", "share": 50}, "added_cations_1e14_per_cm2": {"Ba": 3.63, "Yb": 3.63}, "method": "Learned potentials made this structure. NEP89 quenched the two films, and PET-MAD relaxed them, and then, with every mass set to 25 u, melted the middle of the stack at 5000 K, held it at 3200 K for 4.5 ps, cooled it to 1400 K in 9 ps and then to 100 K, and relaxed it. r²SCAN in VASP at 420 eV (PAW, Γ point, dipole correction) then relaxed it for up to 12 steps, towards 0.12 eV/Å. Atoms tagged 0 stayed where the potentials put them, and those tagged 2 moved as one body. A threshold shift is the vacuum step of a blank, which is the same stack with a layer of HfO₂, less this stack's. The learned potential is poor for open 4f shells, so it melted Lu in place of Yb, and only the DFT relaxation tells the two apart. There Yb is trivalent, with its 4f electrons held in the core, so their levels are left out of the gap. Our DFT code has no PAW file of Eu, Gd or Yb with 4f in the core, so VASP calculated these cells. The undoped ones are our DFT code's.", "check_against_measurements": "This method missed its check: for six elements, differences between mean shifts were 0.32 V off, where 0.25 was allowed and predicting no change gives 0.44. That supports a large change's direction, and not its size. The other quantities are unchecked. No measured shift was compared for Ba. No measured shift was compared for Yb.", "limits": "There is no silicon channel, gate metal or fixed charge, and the layer was put at the interface by hand. The potentials have no explicit long-range electrostatics. PET-MAD's energies favour large dipoles more than r²SCAN's do, so it probably exaggerates differences between layers. The slab's free faces can set its gap. The melt's height is fixed by an assumed volume for each oxide, which the added thickness mostly repeats.", "note": "This is one small glass. Its step scatters from glass to glass by 0.6 to 1.2 V, depending on the layer, so only the mean of many is a prediction. A state's shares are of its weight inside VASP's PAW spheres, and another division would give other shares.", "zero_of_the_shifts": "The blank only adds HfO₂ to HfO₂, which should shift nothing, yet its vacuum step lies 0.26 ± 0.05 V from that of the stack with no layer, for an unknown cause. So the zero of these shifts is unsure by about that much, and those from the blank were mostly more negative than the measured ones.", "threshold_shift_of_all_cells_V": {"mean": -0.922, "standard_error": 0.08, "cells": 127, "mean_from_the_stack_with_no_layer": -0.654}, "r2SCAN": {"vacuum_step_hafnia_less_silica_eV": 0.1, "slab_gap_eV": 3.962, "highest_filled_state_shares": {"O": 0.9, "Si": 0.0, "Hf": 0.04, "Yb": 0.05, "Ba": 0.0}, "lowest_empty_state_shares": {"O": 0.54, "Si": 0.41, "Hf": 0.0, "Yb": 0.03, "Ba": 0.01}, "threshold_shift_V": -1.619, "largest_force_left_eV_per_angstrom": 0.309, "dopants": {"Ba": {"effective_coordination_number": 6.34, "oxygen_bond_angstrom": 2.738, "share_of_its_oxygens_on_Si": 0.5, "share_of_its_oxygens_on_Hf": 0.5}, "Yb": {"effective_coordination_number": 4.53, "oxygen_bond_angstrom": 2.166, "share_of_its_oxygens_on_Si": 0.44, "share_of_its_oxygens_on_Hf": 0.5}}, "Si_O_Si_bridges": 43, "oxygens_on_one_Si": 10, "O_O_bonds": 0}, "structure_from_the_learned_potentials": {"cell_angstrom": [10.5, 10.5, 29.0], "elements": "O Si O Si O O O Si O O Si Si O O Si Si O Si O Si O O O O O O Si O O Si Si O Si O O O O O O O O O Si O Si Si Si Si O O O O O O O O Si Si O O O O Si Si O O Si O O O O Si O O Hf O Hf O O O O O O O Hf Hf O Hf O O O O O O O O O O O Hf O Hf O O O Hf Hf O Hf O Hf O O O O Hf O O O O O Hf Hf Hf O Hf O Hf O O O O O Hf Hf O Hf Hf Hf O Hf O Hf O Yb Ba O Yb Ba O O Yb O O O O O Ba Yb O Ba O", "tags": "100110101110011100010110001110011100100000011001011110001000101100111110121121111111111222122111222222212111222122212121222111112221211222211122111111111111111111", "positions_angstrom": [[5.866, 3.273, 12.415], [8.084, 5.656, 6.533], [2.458, 1.23, 7.729], [8.48, 1.682, 13.358], [6.373, 4.849, 10.398], [4.621, 7.228, 5.438], [2.292, 2.57, 9.821], [8.967, 0.831, 7.117], [4.172, 4.044, 10.637], [6.761, 9.121, 11.065], [1.56, 1.842, 11.055], [7.81, 8.662, 6.734], [7.625, 8.585, 8.368], [9.228, 4.617, 10.398], [4.922, 5.491, 10.879], [7.88, 8.594, 9.993], [8.011, 5.58, 8.161], [2.859, 3.557, 5.7], [8.404, 7.239, 6.206], [9.793, 3.918, 11.746], [5.014, 1.647, 7.176], [2.661, 1.557, 12.193], [1.637, 6.908, 10.764], [6.356, 9.006, 6.102], [0.539, 3.223, 7.898], [4.599, 8.04, 7.901], [5.698, 3.36, 10.78], [0.288, 4.979, 12.481], [4.894, 0.109, 12.124], [5.016, 5.669, 5.852], [3.93, 6.607, 8.328], [9.241, 9.451, 10.399], [1.221, 7.316, 9.237], [4.965, 5.822, 12.449], [9.648, 1.973, 6.168], [4.716, 5.544, 7.43], [0.93, 0.374, 10.626], [10.43, 6.488, 8.885], [6.643, 5.344, 5.768], [5.637, 10.237, 8.691], [2.336, 6.854, 8.085], [2.965, 3.714, 7.311], [6.07, 1.26, 8.323], [8.735, 3.214, 12.738], [5.347, 4.513, 13.474], [10.417, 3.417, 6.379], [4.815, 8.59, 6.372], [3.441, 0.271, 12.928], [9.85, 0.458, 8.412], [6.601, 9.477, 13.835], [7.489, 0.908, 12.272], [0.296, 2.714, 11.388], [4.294, 6.623, 9.912], [3.967, 4.629, 5.105], [7.546, 1.38, 7.675], [0.984, 8.976, 8.977], [6.484, 10.128, 12.384], [3.644, 0.997, 6.587], [3.87, 9.921, 6.157], [9.304, 4.615, 6.148], [3.669, 0.397, 14.483], [1.226, 3.705, 5.396], [8.958, 5.904, 9.444], [0.96, 6.518, 12.303], [8.76, 9.914, 6.329], [3.258, 1.998, 5.34], [10.465, 10.088, 9.568], [8.227, 7.05, 10.325], [5.996, 2.214, 9.694], [10.308, 7.596, 12.469], [2.502, 9.498, 12.601], [2.073, 2.758, 8.264], [4.949, 1.607, 16.421], [3.286, 9.294, 22.073], [8.592, 4.102, 18.579], [8.572, 7.961, 20.186], [1.534, 8.179, 22.359], [3.172, 7.907, 18.16], [10.16, 5.358, 18.078], [10.238, 2.808, 18.11], [2.089, 5.004, 16.428], [8.593, 2.782, 20.248], [6.488, 10.474, 18.536], [2.063, 6.354, 13.456], [2.995, 1.313, 16.223], [3.362, 6.671, 19.777], [3.671, 10.443, 18.825], [10.285, 0.266, 23.462], [8.534, 4.364, 23.888], [5.032, 4.363, 23.895], [1.564, 2.369, 15.345], [8.536, 1.558, 23.836], [1.537, 9.618, 23.885], [1.768, 5.465, 19.487], [4.957, 5.568, 19.359], [8.545, 5.446, 20.096], [10.284, 9.294, 22.072], [8.533, 9.616, 23.887], [5.034, 6.806, 23.838], [3.286, 5.514, 23.464], [10.282, 1.516, 21.877], [3.286, 0.263, 23.464], [1.531, 6.808, 23.83], [8.567, 0.29, 19.955], [1.53, 1.559, 23.834], [10.284, 1.456, 19.7], [10.287, 6.665, 19.697], [1.46, 0.279, 19.984], [6.785, 0.264, 23.464], [3.287, 4.044, 22.073], [8.533, 2.928, 22.362], [1.532, 7.946, 20.246], [6.78, 4.045, 22.074], [3.286, 1.517, 21.882], [5.035, 9.615, 23.891], [1.352, 4.124, 18.046], [6.779, 6.768, 21.882], [5.057, 8.012, 20.192], [6.782, 9.295, 22.072], [1.463, 2.803, 20.208], [10.284, 6.766, 21.877], [8.533, 8.179, 22.361], [6.783, 5.513, 23.466], [1.528, 9.361, 18.586], [7.255, 5.426, 17.872], [8.526, 9.358, 18.536], [6.903, 7.965, 18.222], [5.051, 9.048, 18.302], [1.537, 4.366, 23.887], [3.286, 6.767, 21.88], [5.038, 1.558, 23.84], [2.822, 2.591, 17.958], [8.536, 6.805, 23.831], [3.145, 1.616, 19.76], [6.806, 6.517, 19.623], [10.286, 4.042, 22.072], [5.034, 8.177, 22.363], [1.536, 2.928, 22.36], [10.285, 5.514, 23.461], [10.261, 0.112, 18.083], [6.878, 1.564, 19.689], [7.928, 1.626, 14.87], [5.034, 2.927, 22.364], [6.783, 1.519, 21.88], [10.05, 0.358, 15.838], [5.233, 4.072, 16.964], [0.332, 9.213, 14.898], [6.406, 0.255, 15.717], [7.388, 7.29, 15.555], [5.015, 2.373, 20.168], [8.272, 9.777, 16.51], [2.003, 4.304, 14.478], [1.97, 10.202, 16.77], [6.338, 5.065, 14.592], [7.184, 2.694, 18.111], [10.32, 8.137, 18.299], [5.201, 8.967, 16.34], [3.78, 9.554, 9.947], [0.345, 9.55, 12.906], [9.885, 0.864, 13.457], [2.797, 8.11, 15.288], [3.99, 3.98, 14.186]]}, "structure_after_r2SCAN": {"cell_angstrom": [10.5, 10.5, 29.0], "elements": "O Si O Si O O O Si O O Si Si O O Si Si O Si O Si O O O O O O Si O O Si Si O Si O O O O O O O O O Si O Si Si Si Si O O O O O O O O Si Si O O O O Si Si O O Si O O O O Si O O Hf O Hf O O O O O O O Hf Hf O Hf O O O O O O O O O O O Hf O Hf O O O Hf Hf O Hf O Hf O O O O Hf O O O O O Hf Hf Hf O Hf O Hf O O O O O Hf Hf O Hf Hf Hf O Hf O Hf O Yb Ba O Yb Ba O O Yb O O O O O Ba Yb O Ba O", "tags": "100110101110011100010110001110011100100000011001011110001000101100111110121121111111111222122111222222212111222122212121222111112221211222211122111111111111111111", "positions_angstrom": [[6.0, 3.378, 12.392], [8.084, 5.656, 6.533], [2.458, 1.23, 7.729], [8.612, 1.799, 13.229], [6.411, 4.87, 10.301], [4.621, 7.228, 5.438], [2.357, 2.631, 9.804], [8.967, 0.831, 7.117], [4.226, 4.067, 10.677], [6.802, 9.225, 11.043], [1.595, 1.906, 11.022], [7.81, 8.662, 6.734], [7.625, 8.585, 8.368], [9.242, 4.667, 10.366], [4.99, 5.518, 10.847], [7.905, 8.64, 9.993], [8.011, 5.58, 8.161], [2.859, 3.557, 5.7], [8.404, 7.239, 6.206], [9.882, 4.004, 11.682], [5.014, 1.647, 7.176], [2.682, 1.665, 12.172], [1.712, 6.954, 10.713], [6.356, 9.006, 6.102], [0.539, 3.223, 7.898], [4.599, 8.04, 7.901], [5.766, 3.388, 10.763], [0.416, 5.046, 12.381], [4.979, 0.283, 12.052], [5.016, 5.669, 5.852], [3.93, 6.607, 8.328], [9.284, 9.476, 10.397], [1.22, 7.331, 9.21], [5.11, 5.94, 12.382], [9.648, 1.973, 6.168], [4.716, 5.544, 7.43], [0.994, 0.426, 10.57], [10.43, 6.488, 8.885], [6.643, 5.344, 5.768], [5.637, 10.237, 8.691], [2.336, 6.854, 8.085], [2.965, 3.714, 7.311], [6.07, 1.26, 8.323], [8.84, 3.348, 12.698], [5.506, 4.65, 13.43], [10.417, 3.417, 6.379], [4.815, 8.59, 6.372], [3.526, 0.408, 12.867], [9.85, 0.458, 8.412], [6.74, 9.705, 13.768], [7.597, 1.064, 12.132], [0.313, 2.78, 11.24], [4.322, 6.633, 9.896], [3.967, 4.629, 5.105], [7.546, 1.38, 7.675], [0.984, 8.976, 8.977], [6.571, 10.308, 12.312], [3.644, 0.997, 6.587], [3.87, 9.921, 6.157], [9.304, 4.615, 6.148], [3.743, 0.536, 14.411], [1.226, 3.705, 5.396], [8.944, 5.943, 9.438], [1.042, 6.593, 12.24], [8.76, 9.914, 6.329], [3.258, 1.998, 5.34], [10.502, 10.116, 9.559], [8.223, 7.091, 10.327], [6.022, 2.231, 9.681], [10.374, 7.655, 12.376], [2.632, 9.604, 12.496], [2.073, 2.758, 8.264], [5.117, 1.914, 16.196], [3.46, 9.765, 21.792], [8.76, 4.519, 18.341], [8.755, 8.385, 19.944], [1.708, 8.651, 22.077], [3.323, 8.326, 17.947], [10.349, 5.738, 17.872], [10.4, 3.2, 17.903], [2.297, 5.27, 16.314], [8.747, 3.212, 19.987], [6.639, 10.893, 18.219], [2.156, 6.491, 13.377], [3.178, 1.558, 16.11], [3.516, 7.095, 19.545], [3.799, 10.896, 18.437], [10.459, 0.738, 23.18], [8.707, 4.836, 23.606], [5.206, 4.835, 23.614], [1.693, 2.523, 15.192], [8.71, 2.03, 23.555], [1.711, 10.09, 23.604], [1.913, 5.914, 19.308], [5.118, 6.007, 19.156], [8.715, 5.873, 19.85], [10.458, 9.765, 21.791], [8.707, 10.087, 23.606], [5.208, 7.278, 23.556], [3.46, 5.985, 23.182], [10.455, 1.988, 21.596], [3.46, 0.734, 23.183], [1.705, 7.279, 23.549], [8.7, 0.717, 19.699], [1.704, 2.031, 23.553], [10.427, 1.858, 19.465], [10.459, 7.07, 19.461], [1.644, 0.725, 19.747], [6.959, 0.736, 23.182], [3.461, 4.516, 21.791], [8.707, 3.4, 22.08], [1.703, 8.393, 19.997], [6.954, 4.516, 21.793], [3.46, 1.988, 21.6], [5.209, 10.086, 23.61], [1.512, 4.475, 17.954], [6.953, 7.239, 21.6], [5.191, 8.462, 19.947], [6.956, 9.767, 21.79], [1.653, 3.258, 19.918], [10.458, 7.238, 21.596], [8.707, 8.651, 22.08], [6.957, 5.984, 23.184], [1.669, 9.764, 18.39], [7.406, 5.83, 17.654], [8.687, 9.744, 18.329], [7.058, 8.375, 18.039], [5.199, 9.443, 18.09], [1.711, 4.837, 23.606], [3.46, 7.239, 21.599], [5.212, 2.029, 23.558], [2.978, 2.95, 17.723], [8.71, 7.276, 23.55], [3.314, 2.012, 19.503], [6.972, 6.919, 19.402], [10.459, 4.514, 21.791], [5.208, 8.648, 22.081], [1.71, 3.4, 22.079], [10.459, 5.985, 23.179], [10.418, 0.492, 17.91], [7.049, 1.974, 19.414], [8.12, 1.791, 14.746], [5.207, 3.398, 22.083], [6.957, 1.99, 21.598], [10.341, 0.583, 15.656], [5.35, 4.38, 16.836], [0.495, 9.366, 14.717], [6.608, 0.534, 15.652], [7.508, 7.559, 15.446], [5.186, 2.779, 19.864], [8.506, 10.037, 16.322], [2.154, 4.494, 14.416], [2.011, 10.49, 16.526], [6.514, 5.235, 14.508], [7.392, 3.085, 17.849], [10.491, 8.522, 18.068], [5.351, 9.24, 16.164], [3.865, 9.444, 10.05], [0.442, 9.627, 12.755], [10.015, 0.969, 13.266], [2.901, 8.298, 15.218], [4.13, 4.163, 14.13]]}, "run_times": ["melt and quench of 2 cells with the learned potential PET-MAD, 64 runs (162 atoms): 2,030 to 5,521 s each on 4 vCPUs (AMD EPYC, Intel Xeon).", "r²SCAN relaxation in VASP, 128 runs (162 atoms): 865 to 6,816 s each on 16 vCPUs (AMD EPYC, Intel Xeon).", "HSE06 single point in VASP, 4 runs (162 atoms): 1,138 to 2,024 s each on 16 vCPUs (AMD EPYC, Intel Xeon)."]}